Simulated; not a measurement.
{"material": "amorphous Zn₄₀Ga₂₄Si₂₁Sn₁₅ oxide", "nominal_atomic_percent": {"Ga": 9.68, "O": 59.68, "Si": 8.47, "Sn": 6.05, "Zn": 16.13}, "how_its_cells_were_made": "The learned potential PET-MAD-S 1.6 cooled 6 melts of about 102 atoms (starting temperature 3300 to 4100 K) at 72 to 90 K/ps, with its pressure corrected to DFT's, to 45% of their starting temperature, and then to 300 K in a few ps. VASP, in r²SCAN+rVV10 without spin, then relaxed each glass's atoms and volume at 0 K. Springs kept the hot anions from pairing. So fast a quench leaves more disorder than a real glass has, and the composition may really crystallise or unmix.", "cell": "Number 6 of 6. One cell's values scatter about the glass's.", "atoms_in_the_cell": {"Ga": 10, "O": 61, "Si": 8, "Sn": 7, "Zn": 16}, "structure": {"method": "A learned potential's quench, last relaxed in r²SCAN+rVV10 by our DFT code.", "cubic_cell_side_angstrom": 10.734, "positions_angstrom": {"Ga": [[8.7, 1.64, 3.47], [4.82, 4.11, 2.66], [1.44, 1.97, 6.73], [3.2, 9.72, 3.49], [8.11, 7.84, 5.9], [3.18, 7.91, 10.48], [0.2, 7.69, 4.96], [7.01, 8.37, 9.06], [7.08, 0.18, 6.12], [1.56, 9.65, 7.5]], "O": [[5.1, 2.84, 3.89], [7.41, 10.09, 9.7], [1.42, 8.01, 0.31], [5.83, 1.0, 7.15], [4.43, 10.5, 4.62], [7.13, 1.1, 4.47], [0.45, 2.66, 8.27], [9.66, 0.97, 9.87], [8.93, 2.72, 1.99], [3.26, 7.62, 8.68], [8.52, 0.1, 2.32], [4.13, 6.42, 0.34], [8.59, 3.05, 4.92], [6.9, 7.31, 10.64], [7.03, 7.75, 2.78], [0.18, 5.63, 8.54], [1.2, 2.06, 10.67], [5.8, 3.98, 9.39], [4.25, 7.6, 6.17], [6.75, 6.66, 5.19], [1.04, 7.07, 3.46], [10.17, 8.85, 9.48], [5.98, 4.18, 6.34], [8.29, 5.39, 3.54], [2.71, 4.23, 9.98], [8.28, 7.94, 7.73], [9.7, 6.44, 5.81], [0.11, 4.42, 3.81], [3.25, 5.23, 4.9], [5.7, 0.08, 1.8], [8.73, 0.1, 6.81], [2.98, 4.58, 2.52], [2.49, 1.95, 5.13], [6.96, 9.25, 5.27], [0.25, 10.21, 1.03], [3.36, 5.0, 7.65], [1.71, 10.05, 9.4], [5.62, 5.71, 2.96], [4.44, 9.01, 0.46], [9.77, 3.63, 10.05], [5.55, 8.99, 8.17], [1.44, 9.82, 3.86], [9.42, 8.77, 4.72], [0.68, 0.3, 6.77], [7.01, 1.99, 10.45], [0.91, 3.82, 6.12], [0.77, 8.19, 6.7], [10.39, 1.1, 4.02], [8.87, 4.22, 7.49], [5.67, 6.23, 8.09], [4.06, 8.08, 3.21], [5.04, 3.34, 1.04], [9.17, 6.35, 1.19], [4.34, 0.73, 10.28], [3.34, 9.77, 7.13], [3.05, 0.01, 1.87], [8.46, 5.76, 9.4], [7.28, 4.67, 0.7], [1.64, 2.4, 2.52], [0.53, 4.96, 1.19], [2.98, 1.83, 7.74]], "Si": [[9.62, 4.73, 8.86], [4.4, 10.6, 0.91], [10.59, 2.24, 9.71], [6.34, 3.39, 0.09], [4.17, 8.45, 7.6], [7.93, 6.08, 0.17], [0.63, 9.38, 10.44], [6.98, 6.33, 3.6]], "Sn": [[9.55, 4.53, 2.21], [2.0, 3.65, 4.27], [0.91, 0.51, 2.58], [4.31, 5.34, 9.38], [9.76, 4.45, 5.58], [4.67, 5.62, 6.29], [2.0, 3.66, 0.97]], "Zn": [[8.08, 0.56, 0.53], [5.45, 7.6, 1.52], [4.02, 0.9, 6.34], [6.97, 4.7, 7.91], [5.44, 1.01, 3.42], [2.67, 1.18, 9.46], [1.65, 4.36, 8.12], [0.47, 6.89, 1.6], [10.21, 7.42, 8.03], [7.98, 9.37, 3.31], [6.01, 0.7, 9.08], [2.92, 6.55, 3.52], [6.66, 2.98, 5.1], [10.1, 10.56, 5.47], [9.07, 10.37, 8.6], [5.26, 8.6, 4.77]]}}, "density": {"method": "The volume that VASP's r²SCAN+rVV10 gave after the learned potential's quench.", "known_error": "It was 4% from the measured density (root mean square) in 45 oxide glasses and dense films.", "g_per_cm3": 5.07}, "thermal_conductivity": {"method": "Calculated by the harmonic theory of Allen and Feldman, in r²SCAN+rVV10 without spin, by our plane-wave PAW DFT code. That relaxed the cell's atoms again at its volume, to 0.003 eV/Å, and found its force constants by perturbation theory, at 500 eV and Γ. They were interpolated to 4×4×4 wavevectors, with the long-ranged forces of the Born charges. A mode's diffusivity sums its couplings to the others by the heat flux, and we gave that sum's delta function a Gaussian's standard deviation of 1.1 meV, which is four spacings of the lower half of the modes. The modes have Bose–Einstein statistics, and the structure is frozen at every temperature. Anharmonicity, the long free paths of sound waves, any electrons' heat and a film's interfaces are left out.", "known_error": "It usually reads low, and it failed its check on films. For about 55 bulk oxide glasses at room temperature, it gave a median 0.8 of the measured value, and 0.65 to 1.1 for eight in ten. About a quarter of those were measured as diffusivities, which we multiplied by our own heat capacities. For 19 oxide and nitride films the median was 0.8 too, but that range was 0.5 to 1.6, and it predicted the changes between one laboratory's films no better than assuming none. In–Zn and In–Ga–Zn oxides read 0.45 to 0.75, and no oxide of Hf or Zr could be checked. Other temperatures are nearly unchecked, and the cold values can be much lower still, as Si₃N₄'s was at 100 K.", "at_300_k_w_per_m_k": 0.735, "along_x_y_and_z_at_300_k_w_per_m_k": [0.719, 0.723, 0.763], "by_temperature_w_per_m_k": {"100 K": 0.441, "150 K": 0.566, "200 K": 0.645, "250 K": 0.698, "300 K": 0.735, "400 K": 0.781, "500 K": 0.806, "600 K": 0.822}}, "dielectric_response": {"method": "Perturbation theory in r²SCAN+rVV10 by our DFT code, on a shifted 2×2×2 mesh, with the ions' part from the harmonic modes at Γ. One soft mode can dominate that part in a cell.", "known_error": "These weren't themselves checked against measurements. In 356 oxide cells both constants were a median 2% above those of a method in VASP, whose static constant erred by about 25% against measured oxides. That one was 1.6 to 1.8 times too high for five of nine films with much La or Zr, and only 0.4 to 0.6 of the four highest measured constants, those of Nb₂O₅, SrTa₂O₆, LaLuO₃ and a bismuth borate.", "electronic_dielectric_constant": 3.58, "static_dielectric_constant": 11.7, "mean_born_charges_e": {"Ga": 2.85, "O": -1.92, "Si": 3.28, "Sn": 3.92, "Zn": 2.19}}, "run_times": ["r²SCAN+rVV10 relaxation, perturbation theory with a field and Allen–Feldman sums in our DFT code (102 atoms): 558 s on 16 vCPUs (AMD EPYC)."]}